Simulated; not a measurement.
{"formula": "Ta3W13", "space_group": "Amm2", "property": "electric field gradients and quadrupole couplings", "method": {"name": "r²SCAN", "program": "dft", "known_error": "In our tests on 74 crystals, 83 quadrupole couplings of various elements lay typically 10% from the measured ones, and within 25% four times in five, though small ones can be far off."}, "notes": ["Spin–orbit coupling is left out, which can move the gradients at and beside Ta and W. In our tests it moved some heavy elements' by next to nothing, and Bi's in Bi₂Se₃ by over half."], "caution": "Some of these results are doubtful; see the notes after them.", "values": {"sites": null}, "structure": {"cell": {"a": 6.374, "b": 9.018, "c": 9.025}, "sites": [["Ta", "2a", 0, 0, 0], ["Ta", "4c", 0.2514, 0, 0.2543], ["W", "2a", 0, 0, 0.5055], ["W", "2b", 0.5, 0, 0.0008], ["W", "2b", 0.5, 0, 0.5057], ["W", "4c", 0.2513, 0, 0.7515], ["W", "4d", 0, 0.2479, 0.753], ["W", "4e", 0.5, 0.2476, 0.7531], ["W", "8f", 0.2512, 0.249, 0.5028]], "relaxed_in": "r²SCAN", "starting_structure": "a calculated one from the Alexandria database"}, "ground_state": {"method": "r²SCAN", "program": "dft", "energy_above_hull_meV_per_atom": 11, "magnetic_order": "none"}, "notes_on_the_results": {"notes": ["The gradients are for atoms at rest. Vzz is the tensor's principal value of largest size, in 10²¹ V/m², and η its asymmetry. C_Q is the size of eQVzz/h, for ¹⁸¹Ta, which has spin 7/2 and Q = +3170 mb (Stone, IAEA, INDC(NDS)-0833, 2021). A site's number counts its element's sites in the structure's order. None is given as a value, since a gradient at Ta didn't settle.", "The gradient at Ta1 didn't settle, since its Vzz of about −3.26 changes by 0.84 on a coarser mesh of k-points.", "At Ta2, Vzz = −5.38 at 69° to its shortest bond (to W) and η = 0.78, so ¹⁸¹Ta has C_Q = 412 MHz and its highest NQR line at 82.6 MHz. A coarser mesh of k-points changes it by 7%.", "By Löwdin's projections, Ta2's d orbitals hold 4.12 electrons, and dxy + dx²−y² − (dxz + dyz)/2 − dz² is 0.00, with z along the axis of Vzz. These counts move charge from anions to cations, so they compare only between sites with like neighbours, and to about 0.03 electron. A positive imbalance makes Vzz more positive, but uneven p orbitals, which aren't counted, often outweigh it.", "Vzz at other sites: W1 −2.77, W2 −5.37 (with η = 0.86, so of unsure sign), W3 −1.69 (with η = 0.97, so of unsure sign), W4 +1.99, W5 −5.99, W6 +2.43, W7 −6.31. Vzz at W1 and W3 is unsure, since it changes much with the k-points.", "At another element's site that isn't called unsure, a coarser mesh of k-points may change the gradient by up to a quarter, or by 0.04 × 10²¹ V/m² where it is small."]}, "run_times": {"this_property": ["r²SCAN single point with electric field gradients, 2 runs (16 atoms): 13 s (320 k-points) and 26 s (700 k-points) on 16 vCPUs (AMD EPYC).", "r²SCAN single point (16 atoms, 320 k-points): 24 s on 16 vCPUs (AMD EPYC).", "Together these used 17 vCPU-minutes."]}}